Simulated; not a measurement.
{"formula": "AlCr4Se8", "space_group": "F-43m", "property": "orbital make-up of the electronic states", "method": {"name": "r²SCAN, with Löwdin's projections of the states", "program": "our DFT code", "known_error": "In our tests on 61 crystals, our DFT code and VASP agreed within 0.05 eV on a centre and 1 point on a share nine times in ten, but another choice of orbitals often changes a share by 10 to 60% of itself, and typically moves a centre by 0.1 eV, or by 0.3 for an early metal's d and 0.7 for a metal's p."}, "notes": ["Our DFT code projects the states on free atoms' orbitals, made orthogonal by Löwdin's method, and our own script averages over energy, so counts and shares are approximate.", "A shell's centre is the mean energy of the middle 80% of its filled states, over all its element's atoms, and its marks are the means around their 10% and 90% points. Its count includes its share of the bonds, so a formally empty shell has one too.", "Energies are from the Fermi level, and states are counted down to −17 eV. A shell may have gaps between its marks, so its centre is a mean and needn't be a level. Weight in a distant band can pull a mark far out, and the centre too.", "Densities of states are of both spins, and are converged to about 5%, except beside narrow peaks and in dips. Those at the Fermi level are averaged over about 0.1 eV, so beside a steep edge they take in its tail.", "The rest of the states lies in shells that aren't named, such as most elements' outer s, or in no orbital, as between the atoms. Most metals' empty p shells aren't projected on, so their neighbours' counts and shares take in part of that weight.", "These states are calculated without spin–orbit coupling, which would split Se 4p.", "The remaining notes are on the crystal's structure and ground state.", "Without a U, r²SCAN can turn an insulating sulfide or selenide with moments into a metal, as r²SCAN did GaV₄S₈ in our tests, though most such metals had no gap in HSE06 either.", "r²SCAN can give a metal moments that are too large, or that the real one lacks, and can choose the wrong order."], "values": {"filled_shells": {"Al 3p": {"electrons_per_atom": 1.6, "centre_eV": null, "lower_mark_eV": null, "upper_mark_eV": -2.0}, "Cr 3d": {"electrons_per_atom": 4.7, "centre_eV": -2.09, "lower_mark_eV": -4.6, "upper_mark_eV": -0.8}, "Se 4p": {"electrons_per_atom": 4.5, "centre_eV": -2.82, "lower_mark_eV": -4.9, "upper_mark_eV": -1.0}}, "states_at_the_fermi_level_per_eV_per_atom": 0.68, "mean_states_per_eV_per_atom_in_ranges_from_the_fermi_level": {"−1.5 to 0 eV": 0.74, "−0.3 to 0 eV": 0.28, "0 to 0.3 eV": 0.28, "0 to 1.5 eV": 0.13}, "shares_at_the_fermi_level_percent": {"Se 4p": 64, "Cr 3d": 32, "the rest": 4}, "states_at_the_fermi_level_per_eV_per_atom_of_its_element": {"Al 3p": 0.005, "Cr 3d": 0.71, "Se 4p": 0.7}}, "structure": {"cell": {"a": 10.41}, "sites": [["Al", "4a", 0, 0, 0], ["Cr", "16e", 0.3824, 0.3824, 0.3824], ["Se", "16e", 0.1334, 0.1334, 0.1334], ["Se", "16e", 0.6201, 0.6201, 0.6201]], "relaxed_in": "r²SCAN", "starting_structure": "a calculated one, made by putting other elements into a structure from the Materials Project or the Crystallography Open Database and relaxing it with the learned potential PET-OMat"}, "ground_state": {"method": "r²SCAN", "program": "our DFT code", "energy_above_hull_meV_per_atom": 11, "magnetic_order": "ferromagnetic"}, "notes_on_the_results": {"notes": ["Part of Al 3p lies far down, among the s bands, which pull its lower mark down to −13.4 eV, and can pull its centre too, which comes out at −6.71 eV, so neither is given as a value.", "Within 1.5 eV of the Fermi level the density of states, per eV and atom and averaged over about 0.1 eV, is highest (1.40) at −1.05 eV. Unaveraged, it is under 0.002, as in a gap or a very light band, from about +0.13 to +0.88 eV.", "The remaining notes are on the crystal's structure and ground state.", "The ground state's Fermi level lies about 0.1 eV below a gap of about 0.7 eV, with 1 hole between them for every 13 atoms."]}, "run_times": {"this_property": ["Our DFT code, r²SCAN single point with density of states (13 atoms, 6×6×6 k-mesh, 11×11×11 k-mesh for the density of states, spin-polarised): 60 s on 16 vCPUs (AMD EPYC)."]}}